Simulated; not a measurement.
{"formula": "MgMnScS4", "space_group": "C2/c", "property": "band gap", "method": {"name": "HSE06, without phonons or spin–orbit coupling", "program": "dft", "known_error": "In our tests on 44 magnetic insulators of 3d metals, HSE06 missed the measured gap, mostly an edge of absorption, by 0.7 eV on average, and was usually too wide."}, "notes": ["HSE06's band edges were sought on its k-mesh, at points where the ground state's bands lie at or near their edges, and where its own levels pointed to a narrower gap. So a place that symmetry doesn't fix is usually taken from those bands, and is only rough.", "HSE06 can hold up moments and open a false gap in a compound that is really a metal, as many with one d electron or a mixed valence are.", "Coordinates of k are in the reciprocal axes of the conventional cell.", "The remaining notes are on the crystal's structure and ground state.", "r²SCAN can choose the wrong magnetic order, or give one to a crystal that really has none."], "caution": "The crystal's structure or ground state is in some doubt; see the notes after the results.", "values": {"band_gap_eV": 1.23, "gap_type": "indirect", "valence_top_at": "near k = (0.23, 0.09, −0.1)", "conduction_bottom_at": "near k = (1, 0.03, −0.27)", "least_direct_gap_eV": 1.32, "least_direct_gap_at": "near k = (0.95, 0.04, −0.24)"}, "structure": {"cell": {"a": 10.226, "b": 10.247, "c": 7.491, "beta": 132.66}, "sites": [["Mg", "4e", 0, 0.3814, 0.25], ["Mn", "4c", 0.25, 0.25, 0], ["Sc", "4a", 0, 0, 0], ["S", "8f", 0.0131, 0.2482, 0.9916], ["S", "8f", 0.2349, 0.0164, 0.9706]], "relaxed_in": "r²SCAN", "starting_structure": "a calculated one from the Materials Project"}, "ground_state": {"method": "r²SCAN", "program": "dft", "energy_above_hull_meV_per_atom": 48, "band_gap_eV": 0.54, "magnetic_order": "antiferromagnetic"}, "notes_on_the_results": {"notes": ["The remaining notes are on the crystal's structure and ground state.", "The crystal's relaxation began in space group Imma with 14 atoms in the primitive cell, and didn't keep that symmetry.", "Against the structure on which the magnetic orders were first compared, the lowest one's relaxation strains the crystal by up to 4.0% and shifts atoms by up to 0.11 Å."]}, "run_times": {"this_property": ["HSE06 single point with band energies (14 atoms, 3×3×3 k-mesh, bands at 8 k-points, spin-polarised): 92 s on 16 vCPUs (AMD EPYC)."]}}